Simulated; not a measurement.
{"formula": "BaNdAgS3", "space_group": "Cmcm", "property": "relaxed structure and formation energy", "method": {"name": "r²SCAN+rVV10", "program": "our DFT code"}, "notes": ["A learned potential took the relaxation's first steps, and DFT finished it. No distortion of lower symmetry was looked for, except any that an order of spins or orbitals brings, so the crystal may be unstable against one.", "The hull is built from a list of measured and predicted phases of these elements, in the same method. Most of those were relaxed by a learned potential and then loosely by DFT, which in a few left the potential's cell as it was.", "A label such as S1 counts that element's sites, in the structure's order.", "The relaxed crystal is itself among the listed phases, one from the Materials Project.", "Nd is calculated as trivalent, with its 4f electrons held in the core, so their moment and levels are left out. Its PAW file is pslibrary's, regenerated with an added f projector that was set by agreement with VASP.", "Holding 4f in the core leaves false steps in formation energy from one lanthanide to the next. The energy above the hull mostly cancels these steps. A frozen 4f shell overstates the lanthanides' contraction. In our r²SCAN tests against measured cells, insulators' volumes were typically 2% too large with Pr or Nd and 1 to 2% too small with Dy to Tm, against 0.5% too large with Y, La or Lu.", "r²SCAN+rVV10 puts Cu's and Ag's filled d levels too high, so such a compound's gap is typically 0.6 to 1.1 eV too narrow, and can close."], "caution": "Some of these results are doubtful; see the notes after them.", "structure": {"cell": {"a": 4.183, "b": 13.701, "c": 10.534}, "sites": [["Ag", "4c", 0, 0.4708, 0.25], ["Ba", "4c", 0, 0.747, 0.25], ["Nd", "4a", 0, 0, 0], ["S", "4c", 0, 0.0792, 0.25], ["S", "8f", 0, 0.3623, 0.0572]], "relaxed_in": "r²SCAN+rVV10", "before_relaxation": {"source": "a calculated one from the Open Quantum Materials Database", "space_group": "Cmcm", "cell": {"a": 4.209, "b": 13.862, "c": 10.625}, "sites": [["Ag", "4c", 0, 0.4717, 0.25], ["Ba", "4c", 0, 0.7475, 0.25], ["Nd", "4a", 0, 0, 0], ["S", "4c", 0, 0.08, 0.25], ["S", "8f", 0, 0.3637, 0.0579]]}}, "values": {"formation_energy_eV_per_atom": -1.91, "energy_above_hull_meV_per_atom": 0, "band_gap_eV": 1.86, "gap_is_direct": false, "least_direct_gap_eV": 2.14, "density_g_per_cm3": 5.34, "volume_Å3_per_atom": 25.15, "magnetic_order_without_4f_moments": "none", "dimensions_of_bonding": 3, "is_polar": false, "nearest_neighbours_Å": {"Ag–S": 2.52, "Nd–S": 2.85, "Ba–S": 3.11}, "neighbours": {"Ag": "4 S (2 at 2.52 and 2 at 2.57 Å) and 4 Nd at 3.39 Å [AgS₄ tetrahedron]", "Ba": "8 S (2 at 3.11, 4 at 3.32 and 2 at 3.57 Å)", "Nd": "6 S (2 at 2.85 and 4 at 2.88 Å) and 4 Ag at 3.39 Å [NdS₆ octahedron, angles 87 to 93°]", "S1": "2 Ag at 2.57 Å (109° apart), 2 Nd at 2.85 Å and 2 Ba at 3.11 Å", "S2": "1 Ag at 2.52 Å, 2 Nd at 2.88 Å and 3 Ba (2 at 3.32 and 1 at 3.57 Å)"}, "shortest_distances_of_other_pairs_Å": {"Ag–Ba": 3.71}, "lowest_mixture_of_other_formulas": [{"formula": "BaNd2S4", "space_group": "Pnma", "share_of_atoms": 0.467, "formation_energy_eV_per_atom": -2.452, "structure_is_from": "the Materials Project"}, {"formula": "Ba2NdAg5S6", "space_group": "C2/m", "share_of_atoms": 0.467, "formation_energy_eV_per_atom": -1.245, "structure_is_by_analogy": true}, {"formula": "BaS", "space_group": "Fm-3m", "share_of_atoms": 0.067, "formation_energy_eV_per_atom": -2.448, "structure_is_from": "the Materials Project"}], "energy_above_that_mixture_meV_per_atom": -21}, "notes_on_the_results": {"notes": ["Through its 4 S, Ag shares edges with 3 Ba and 4 Nd, and corners with 2 Ag (Ag–S–Ag 109°) and 4 Ba. Through its 8 S, Ba shares faces with 2 Ba, edges with 3 Ag, 4 Ba and 6 Nd, and corners with 4 Ag and 4 Nd. Through its 6 S, Nd shares edges with 4 Ag, 6 Ba and 2 Nd, and corners with 4 Ba and 2 Nd (Nd–S–Nd 135°).", "The formation energy is relative to fcc Ag, bcc Ba, double hcp Nd and orthorhombic S₈.", "Learned potentials relaxed some other structures of this formula and put them higher, and DFT didn't calculate them, so one may still be lower. The nearest is in space group C2/m, and is estimated to lie about 30 meV per atom higher.", "No moments survive from a start with parallel spins.", "The band gap is indirect, from Γ to the zone-boundary point k = (0, 1, 0). The least direct gap lies at the zone-boundary point k = (0, 1, 0). Here k is in the reciprocal axes of the conventional cell."], "on_the_method": {"known_error": "On compounds with a large volume per atom in our tests, it missed measured formation enthalpies by 0.06 eV per atom and volumes by 1.7% on average. Its competing phases and elements may have used any of our builds. Put on one zero, their energies agreed within 0.13 meV per atom in nine of ten, but about one magnetic run in fifty ended in another state."}}, "run_times": {"relaxation_and_ground_state": ["The learned potential PET-OMat, first guess at the structure, which DFT may not use (12 atoms): 14 s on 4 vCPUs (AMD EPYC).", "Our DFT code, r²SCAN+rVV10 single point, 2 runs (12 atoms): 25 s (48 k-points, spin-polarised) and 25 s (144 k-points) on 4 vCPUs (Intel Xeon).", "Our DFT code, r²SCAN+rVV10 relaxation (12 atoms, 48 k-points, 5 steps): 17 s on 16 vCPUs (Intel Xeon).", "Our DFT code, r²SCAN+rVV10 single point with band energies (12 atoms, 48 k-points, bands at 52 k-points): 11 s on 16 vCPUs (Intel Xeon).", "Our DFT code, r²SCAN+rVV10 single point with band energies (12 atoms, 48 k-points, bands at 8 k-points): 26 s on 4 vCPUs (Intel Xeon).", "Together these used 13 vCPU-minutes."]}}